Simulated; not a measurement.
{"formula": "Na3PdRh3S8", "space_group": "R-3m", "property": "effective masses", "method": {"name": "r²SCAN without spin–orbit coupling or phonons, as the bare bands' conductivity masses, averaged over each edge's carriers at 300 K", "program": "The DFT code and BoltzTraP2 26.3.1", "known_error": "We have no test on the edges of a gap that may lie between d levels, whose masses depend strongly on the functional."}, "notes": ["A carrier's mass is the harmonic mean over directions.", "The distance to the next band is the least at one k-point, among the states within 0.1 eV of the edge.", "Coordinates of k are in the reciprocal axes of the conventional cell."], "caution": "Some of these results are doubtful; see the notes after them.", "values": {"electron_mass_mₑ": 0.53, "electron_masses_by_direction_mₑ": {"in the ab plane": 0.45, "along c": 0.78}, "electron_density_of_states_mass_mₑ": 1.2, "effective_density_of_conduction_states_at_300_K_per_cm3": 3.3e+19, "conduction_bottom_at": "zone-boundary point k = (0, 0.5, 1)", "distance_to_the_next_conduction_band_eV": 0.57, "hole_mass_mₑ": 1.9, "hole_masses_by_direction_mₑ": {"in the ab plane": 2.0, "along c": 1.9}, "hole_density_of_states_mass_mₑ": 7.4, "effective_density_of_valence_states_at_300_K_per_cm3": 5e+20, "valence_top_at": "near k = (0.02, 0.35, 1.19)", "distance_to_the_next_valence_band_eV": 0.07}, "structure": {"cell": {"a": 7.152, "c": 19.127}, "sites": [["Na", "9d", 0.5, 0, 0.5], ["Pd", "3a", 0, 0, 0], ["Rh", "9e", 0.5, 0, 0], ["S", "6c", 0, 0, 0.2698], ["S", "18h", 0.1655, 0.8345, 0.6032]], "relaxed_in": "r²SCAN", "starting_structure": "a calculated one from the Alexandria database"}, "ground_state": {"method": "r²SCAN", "program": "dft", "energy_above_hull_meV_per_atom": 11, "magnetic_order": "none"}, "notes_on_the_results": {"notes": ["The gap of these bands, 0.70 eV, is well under HSE06's with spin–orbit coupling, 1.45, but HSE06 can overstate the gaps of such compounds, so either may be the nearer.", "The remaining notes are on the crystal's structure and ground state.", "At its size, the gap in r²SCAN is typically 20 to 40% too narrow, by our tests, and can be under half the real one."]}, "run_times": {"this_property": ["r²SCAN single point with band energies, 2 runs (15 atoms, 108 k-points): 11 s (bands at 1 k-point) and 16 s (bands at 32 k-points) on 4 vCPUs (Intel Xeon).", "r²SCAN single point with band energies, 5 runs (15 atoms, 108 k-points): from 11 s (bands at 188 k-points) to 37 s (bands at 320 k-points) on 16 vCPUs, summing to 2.0 min.", "BoltzTraP2, band interpolation and Boltzmann transport (15 atoms, 6 bands, 537 irreducible k-points): 14 s on 4 vCPUs (Intel Xeon).", "Together these used 34 vCPU-minutes."]}}